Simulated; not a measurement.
{"formula": "CaF2", "space_group": "Fm-3m", "property": "relaxed structure and ground state", "method": {"name": "vdW-DF-cx", "program": "VASP 6.6.1", "in_general": "The crystal is relaxed with density functional theory in VASP, a plane-wave PAW code, using vdW-DF-cx, a nonlocal van der Waals functional, with spin. DFT starts from a learned potential's guess (PET-MAD or PET-OMat) where that lies near the starting structure, and from the starting structure too where the guess goes far. A few collinear magnetic orders are tried wherever a moment survives, and the relaxation keeps the starting symmetry unless such an order lowers it. All this is at 0 K, for perfectly ordered crystals, without zero-point energy, spin–orbit coupling or a Hubbard U. VASP gives the energies, forces and stresses, and our own optimiser moves the atoms and the cell, with the stress corrected for the finite cutoff."}, "structure": {"cell": {"a": 5.444}, "sites": [["Ca", "4a", 0, 0, 0], ["F", "8c", 0.25, 0.25, 0.25]], "relaxed_in": "vdW-DF-cx", "starting_structure": "a measured one from the Crystallography Open Database", "before_relaxation": {"space_group": "Fm-3m", "cell": {"a": 5.463}, "sites": [["Ca", "4a", 0, 0, 0], ["F", "8c", 0.25, 0.25, 0.25]]}}, "values": {"volume_Å3_per_atom": 13.45, "density_g_per_cm3": 3.21, "formation_energy_eV_per_atom": -4.037, "band_gap_eV": 7.43, "least_direct_gap_eV": 7.69, "magnetic_order": "none"}, "measured": ["Measured at 298 K: a = 5.463 Å (Schreyer et al., Journal of Applied Crystallography, 2014; COD 2300449). The relaxed volume is 1.0% smaller."], "notes_on_the_results": {"notes": ["Relaxed CaF₂: space group Fm-3m, 3 atoms in the primitive cell, 13.45 Å³ per atom, 3.21 g/cm³", "Neighbours: Ca has 8 F at 2.36 Å [CaF₈ cube]. F has 4 Ca at 2.36 Å. The shortest Ca–Ca distance is 3.85 Å.", "Formation energy: −4.037 eV per atom, from fcc Ca (space group Fm-3m) and F₂ molecules.", "Magnetism: no moments survive from a start with parallel spins.", "Band gap (vdW-DF-cx): 7.43 eV, indirect, from X to Γ. The least direct gap is 7.69 eV, at Γ."]}, "run_times": {"this_calculation": ["VASP, vdW-DF-cx single point, 2 runs (3 atoms): 11 s (5×5×5 k-mesh, spin-polarised, light settings) and 11 s (8×8×8 k-mesh) on 16 vCPUs (AMD EPYC).", "The learned potential PET-OMat, finite-difference Hessian to precondition DFT's relaxation (3 atoms): 8 s on 4 vCPUs (AMD EPYC).", "VASP, vdW-DF-cx relaxation (3 atoms, 5×5×5 k-mesh, 3 steps): 22 s on 16 vCPUs (AMD EPYC).", "VASP, vdW-DF-cx single point with band energies (3 atoms, 6×6×6 k-mesh, bands at 80 k-points): 21 s on 16 vCPUs (AMD EPYC).", "Together these used 18 vCPU-minutes."]}}